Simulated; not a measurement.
{"formula": "Ba2Ce3O8", "space_group": "C2/m", "property": "spin–orbit splittings at the band edges", "method": {"name": "r²SCAN with spin–orbit coupling", "program": "dft", "known_error": "In our tests on 11 semiconductors with no atom heavier than tellurium, r²SCAN's split-off energies were typically 5% under the measured ones (in Carrier and Wei, arXiv:cond-mat/0403409), while its gaps are usually too narrow, and its spin splittings have had only one test against measurement (Sakano et al., arXiv:1205.3005)."}, "notes": ["The bands, and so the gap, were made self-consistent with spin–orbit coupling, with no atom moved.", "The crystal has an inversion, which with time reversal keeps every level twofold, so no band's spins are split.", "Coordinates of k are in the reciprocal axes of the conventional cell.", "The remaining notes are on the crystal's structure and ground state.", "The gap in r²SCAN is typically 20 to 30% too narrow, by our tests."], "structure": {"cell": {"a": 12.433, "b": 7.191, "c": 6.015, "beta": 111.95}, "sites": [["Ba", "4i", 0.288, 0, 0.8487], ["Ce", "2a", 0, 0, 0], ["Ce", "4h", 0, 0.2588, 0.5], ["O", "4i", 0.093, 0, 0.4097], ["O", "4i", 0.4014, 0, 0.5495], ["O", "8j", 0.1041, 0.211, 0.8895]], "relaxed_in": "r²SCAN", "starting_structure": "a calculated one from the Alexandria database"}, "values": {"r²SCAN_gap_without_the_coupling_eV": 2.66, "r²SCAN_gap_with_the_coupling_eV": 2.56, "valence_top_at": "near k = (0.17, 0, −0.46)", "conduction_bottom_at": "Γ", "valence_spin_splitting_meV": 0, "valence_spin_splitting_coefficient_α_eV_Å": 0, "conduction_spin_splitting_meV": 0, "conduction_spin_splitting_coefficient_α_eV_Å": 0}, "ground_state": {"method": "r²SCAN", "program": "dft", "energy_above_hull_meV_per_atom": 89, "magnetic_order": "none"}, "notes_on_the_results": {"notes": ["Without the coupling, neither edge is a threefold level that lies clear of the other bands, so no split-off energy is given."]}, "run_times": {"this_property": ["r²SCAN+SOC single point with band energies (13 atoms, 48 k-points, with a search for the band edges over many further k-points): 23 s on 16 vCPUs (Intel Xeon)."]}}